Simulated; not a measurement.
{"material": "amorphous SiO₂/largely crystalline HfO₂ with an oxide layer of 50% Ge and 50% Zr", "family": "dipole layers between amorphous silica and largely crystalline hafnia", "design": {"dopant": "Ge", "codopant": "Zr", "share": 50}, "added_cations_1e14_per_cm2": {"Ge": 3.63, "Zr": 3.63}, "method": "Learned potentials made this structure. NEP89 quenched the two films, and PET-MAD relaxed them, and then, with every mass set to 25 u, melted the middle of the stack at 5000 K, held it at 3200 K for 4.5 ps, cooled it to 1400 K in 9 ps and then to 100 K, and relaxed it. r²SCAN at 500 eV (PAW, Γ point, dipole correction) then relaxed it for up to 12 steps, towards 0.12 eV/Å. Atoms tagged 0 stayed where the potentials put them, and those tagged 2 moved as one body. The undoped stacks' and crystalline oxides' values were calculated beforehand in the DFT code, with the same PAW files. A threshold shift is the vacuum step of a blank, which is the same stack with a layer of HfO₂, less this stack's.", "check_against_measurements": "This method missed its check: for six elements, differences between mean shifts were 0.32 V off, where 0.25 was allowed and predicting no change gives 0.44. That supports a large change's direction, and not its size. The other quantities are unchecked. No measured shift was compared for Ge. No measured shift was compared for Zr.", "limits": "There is no silicon channel, gate metal or fixed charge, and the layer was put at the interface by hand. The potentials have no explicit long-range electrostatics. PET-MAD's energies favour large dipoles more than r²SCAN's do, so it probably exaggerates differences between layers. The slab's free faces can set its gap. The melt's height is fixed by an assumed volume for each oxide, which the added thickness mostly repeats.", "note": "This is one small glass. Its step scatters from glass to glass by 0.6 to 1.2 V, depending on the layer, so only the mean of many is a prediction. A state's shares are as the DFT code divides it among the atoms, and another division would give other shares.", "zero_of_the_shifts": "The blank only adds HfO₂ to HfO₂, which should shift nothing, yet its vacuum step lies 0.26 ± 0.05 V from that of the stack with no layer, for an unknown cause. So the zero of these shifts is unsure by about that much, and those from the blank were mostly more negative than the measured ones. This layer's mean shift is negative from the blank and positive from the stack with no layer, so the calculation doesn't show which way it moves a threshold.", "threshold_shift_of_all_cells_V": {"mean": -0.046, "standard_error": 0.062, "cells": 127, "mean_from_the_stack_with_no_layer": 0.218}, "r2SCAN": {"vacuum_step_hafnia_less_silica_eV": -2.104, "slab_gap_eV": 3.933, "highest_filled_state_shares": {"O": 0.95, "Si": 0.01, "Hf": 0.01, "Zr": 0.01, "Ge": 0.01}, "lowest_empty_state_shares": {"O": 0.43, "Si": 0.0, "Hf": 0.56, "Zr": 0.0, "Ge": 0.0}, "threshold_shift_V": 1.37, "largest_force_left_eV_per_angstrom": 0.069, "dopants": {"Ge": {"effective_coordination_number": 4.09, "oxygen_bond_angstrom": 1.763, "share_of_its_oxygens_on_Si": 0.18, "share_of_its_oxygens_on_Hf": 0.59}, "Zr": {"effective_coordination_number": 4.8, "oxygen_bond_angstrom": 2.057, "share_of_its_oxygens_on_Si": 0.26, "share_of_its_oxygens_on_Hf": 0.53}}, "Si_O_Si_bridges": 43, "oxygens_on_one_Si": 10, "O_O_bonds": 0}, "structure_from_the_learned_potentials": {"cell_angstrom": [10.5, 10.5, 29.0], "elements": "O O Si O O O O O O O Si O O O Si Si O O Si Si O O Si Si O O Si O Si Si O Si Si Si Si Si O Si Si O Si O Si O O O O O Si O O O O O O Si O O O O O O O Si O O Si O O O O O O Hf Hf Hf O O O Hf O O O O O Hf O O O Hf Hf Hf O O O Hf O O O O O Hf O O O O O O O Hf O O O O Hf O Hf O O Hf Hf O O O Hf O O O O O Hf O Hf Hf Hf Hf O Hf O O O Hf O Hf O Zr O Zr Zr O O O Ge O Ge O O Zr O O O O O O O Ge Ge O", "tags": "101000101101001011110110100000111000111111111010111100001000001000010111221122212111221111121222212112122121221211111212211122222221111211122221111111111111111111111111", "positions_angstrom": [[8.164, 9.058, 9.81], [10.096, 2.97, 6.022], [1.251, 9.696, 11.211], [10.276, 7.886, 8.145], [8.275, 9.634, 7.502], [0.673, 5.413, 7.264], [7.946, 3.493, 10.29], [6.567, 9.819, 5.357], [1.184, 6.785, 9.759], [0.558, 0.928, 15.577], [7.968, 6.648, 6.371], [3.473, 1.959, 13.589], [10.433, 0.871, 7.566], [6.603, 4.826, 8.363], [8.319, 6.093, 11.977], [10.237, 1.318, 6.012], [4.086, 1.271, 11.056], [6.94, 9.234, 18.04], [7.683, 0.113, 10.195], [0.645, 5.7, 10.796], [8.426, 7.992, 5.515], [3.19, 4.876, 13.894], [5.082, 1.976, 9.997], [3.906, 7.888, 7.921], [4.89, 8.786, 12.188], [9.047, 0.356, 5.388], [1.273, 0.52, 8.398], [5.052, 3.951, 6.541], [8.095, 9.594, 5.889], [8.754, 8.41, 8.454], [5.508, 3.472, 10.515], [3.938, 8.111, 11.044], [1.276, 2.891, 10.309], [2.573, 0.771, 5.858], [4.541, 2.48, 6.992], [5.128, 10.182, 6.022], [2.414, 8.606, 11.321], [2.15, 4.713, 15.11], [8.84, 9.174, 12.431], [8.189, 7.69, 12.242], [6.704, 4.467, 10.01], [2.235, 2.959, 11.587], [2.93, 1.619, 12.134], [1.168, 4.434, 9.938], [5.606, 3.13, 15.178], [2.347, 10.496, 7.293], [7.964, 10.418, 11.792], [4.578, 6.407, 7.772], [9.117, 2.661, 9.636], [10.287, 2.437, 10.73], [6.977, 5.667, 11.094], [8.628, 1.149, 9.381], [7.896, 7.128, 7.94], [5.435, 1.147, 6.704], [3.135, 2.264, 6.196], [9.962, 4.317, 6.984], [8.917, 9.405, 14.02], [4.354, 2.448, 8.599], [2.32, 7.533, 7.682], [6.473, 6.124, 6.014], [8.878, 5.3, 6.261], [1.109, 0.936, 5.177], [4.23, 8.373, 9.459], [0.96, 6.769, 8.158], [9.624, 3.639, 8.431], [4.681, 8.892, 6.907], [5.628, 5.337, 7.164], [1.752, 1.934, 9.088], [3.78, 10.468, 5.098], [1.783, 0.469, 12.067], [10.168, 1.824, 18.058], [1.031, 10.016, 9.622], [5.772, 5.654, 21.891], [7.027, 2.152, 23.473], [8.938, 3.85, 18.385], [3.392, 0.171, 18.398], [8.496, 5.656, 22.078], [5.773, 2.152, 21.891], [5.735, 0.403, 23.848], [7.611, 6.132, 20.113], [5.734, 7.409, 23.847], [9.775, 9.363, 17.952], [8.673, 5.345, 13.401], [1.749, 0.17, 19.602], [0.48, 3.904, 23.839], [9.612, 7.404, 22.366], [0.783, 8.606, 15.511], [5.935, 5.749, 16.598], [7.112, 0.57, 19.942], [0.245, 8.887, 19.644], [8.517, 0.456, 18.435], [7.03, 9.151, 23.473], [9.752, 0.375, 20.202], [3.248, 2.155, 22.087], [5.776, 9.149, 21.889], [9.61, 3.904, 22.365], [0.481, 0.404, 23.84], [9.101, 6.904, 15.84], [8.497, 9.153, 22.079], [4.563, 0.544, 20.125], [3.602, 6.169, 18.077], [4.36, 7.407, 22.377], [3.964, 7.875, 16.164], [8.177, 7.402, 23.896], [2.922, 3.904, 23.899], [9.28, 7.512, 20.301], [5.734, 3.906, 23.848], [2.866, 3.898, 16.349], [8.175, 3.904, 23.891], [1.772, 9.153, 23.472], [3.126, 7.543, 13.78], [0.48, 7.404, 23.84], [3.154, 10.165, 14.72], [4.419, 3.725, 20.191], [6.159, 2.52, 19.756], [7.626, 2.301, 18.266], [0.69, 1.946, 19.844], [0.523, 5.648, 21.883], [8.307, 5.726, 18.4], [1.774, 5.652, 23.471], [7.029, 5.654, 23.472], [9.926, 3.608, 20.14], [5.38, 3.43, 17.875], [4.337, 8.899, 18.658], [9.611, 0.405, 22.367], [3.245, 9.157, 22.087], [2.921, 0.405, 23.902], [3.246, 5.656, 22.085], [0.52, 2.152, 21.885], [8.177, 0.403, 23.894], [4.361, 0.405, 22.378], [10.421, 4.25, 17.103], [5.457, 7.45, 17.413], [1.072, 2.595, 16.644], [5.922, 9.447, 19.796], [4.362, 3.906, 22.376], [3.889, 6.474, 11.342], [2.199, 7.401, 17.04], [6.102, 7.318, 19.617], [0.522, 9.149, 21.885], [8.493, 2.153, 22.078], [1.774, 2.154, 23.471], [2.92, 7.404, 23.9], [3.6, 4.237, 18.415], [10.355, 9.173, 11.809], [9.527, 5.122, 15.248], [2.199, 9.495, 17.252], [9.303, 8.85, 15.842], [4.584, 8.788, 14.212], [6.313, 8.464, 15.712], [5.202, 0.6, 17.18], [1.238, 5.87, 12.288], [2.895, 6.181, 12.754], [2.842, 1.416, 16.802], [6.306, 4.077, 16.407], [8.055, 4.033, 16.228], [2.001, 3.011, 18.716], [4.33, 1.618, 15.302], [5.678, 0.185, 14.705], [7.27, 4.092, 20.128], [8.123, 0.183, 16.356], [1.334, 7.54, 18.821], [9.546, 5.798, 10.935], [6.22, 0.785, 9.876], [1.456, 6.058, 15.699], [1.686, 10.126, 15.658], [6.445, 10.17, 16.287], [0.83, 3.764, 14.822]]}, "structure_after_r2SCAN": {"cell_angstrom": [10.5, 10.5, 29.0], "elements": "O O Si O O O O O O O Si O O O Si Si O O Si Si O O Si Si O O Si O Si Si O Si Si Si Si Si O Si Si O Si O Si O O O O O Si O O O O O O Si O O O O O O O Si O O Si O O O O O O Hf Hf Hf O O O Hf O O O O O Hf O O O Hf Hf Hf O O O Hf O O O O O Hf O O O O O O O Hf O O O O Hf O Hf O O Hf Hf O O O Hf O O O O O Hf O Hf Hf Hf Hf O Hf O O O Hf O Hf O Zr O Zr Zr O O O Ge O Ge O O Zr O O O O O O O Ge Ge O", "tags": "101000101101001011110110100000111000111111111010111100001000001000010111221122212111221111121222212112122121221211111212211122222221111211122221111111111111111111111111", "positions_angstrom": [[8.164, 9.058, 9.806], [10.096, 2.97, 6.022], [1.264, 9.658, 11.17], [10.276, 7.886, 8.145], [8.275, 9.634, 7.502], [0.673, 5.413, 7.264], [7.904, 3.443, 10.265], [6.567, 9.819, 5.357], [1.174, 6.805, 9.763], [0.591, 0.736, 15.457], [7.968, 6.648, 6.371], [3.438, 1.874, 13.552], [10.433, 0.871, 7.566], [6.603, 4.826, 8.363], [8.328, 6.039, 11.904], [10.237, 1.318, 6.012], [4.089, 1.22, 11.023], [6.988, 9.079, 17.895], [7.708, 0.116, 10.202], [0.641, 5.676, 10.748], [8.426, 7.992, 5.515], [3.226, 4.722, 13.724], [5.087, 1.964, 9.987], [3.906, 7.888, 7.921], [4.958, 8.661, 12.116], [9.047, 0.356, 5.388], [1.273, 0.52, 8.398], [5.052, 3.951, 6.541], [8.095, 9.594, 5.889], [8.754, 8.41, 8.454], [5.479, 3.462, 10.523], [3.944, 8.054, 10.996], [1.298, 2.911, 10.287], [2.573, 0.771, 5.858], [4.541, 2.48, 6.992], [5.128, 10.182, 6.022], [2.451, 8.6, 11.324], [2.18, 4.527, 14.927], [8.862, 9.112, 12.364], [8.211, 7.633, 12.164], [6.678, 4.439, 9.993], [2.275, 2.952, 11.553], [2.92, 1.58, 12.08], [1.244, 4.448, 9.883], [5.647, 2.985, 14.998], [2.347, 10.496, 7.293], [7.989, 10.39, 11.794], [4.578, 6.407, 7.772], [9.128, 2.67, 9.645], [10.302, 2.533, 10.748], [6.963, 5.633, 11.071], [8.705, 1.129, 9.429], [7.896, 7.128, 7.94], [5.435, 1.147, 6.704], [3.135, 2.264, 6.196], [9.962, 4.317, 6.984], [8.95, 9.302, 13.954], [4.354, 2.448, 8.599], [2.32, 7.533, 7.682], [6.473, 6.124, 6.014], [8.878, 5.3, 6.261], [1.109, 0.936, 5.177], [4.242, 8.391, 9.437], [0.96, 6.769, 8.158], [9.624, 3.639, 8.431], [4.681, 8.892, 6.907], [5.628, 5.337, 7.164], [1.75, 1.921, 9.092], [3.78, 10.468, 5.098], [1.746, 0.462, 12.008], [10.179, 1.684, 17.892], [1.042, 9.982, 9.592], [5.787, 5.511, 21.714], [7.042, 2.009, 23.295], [8.962, 3.702, 18.207], [3.402, 0.014, 18.245], [8.51, 5.514, 21.9], [5.787, 2.01, 21.713], [5.75, 0.261, 23.67], [7.648, 5.988, 19.934], [5.748, 7.266, 23.67], [9.818, 9.241, 17.806], [8.691, 5.272, 13.309], [1.752, 0.005, 19.441], [0.495, 3.762, 23.662], [9.626, 7.262, 22.188], [0.832, 8.422, 15.348], [5.951, 5.611, 16.408], [7.12, 0.429, 19.784], [0.29, 8.746, 19.473], [8.528, 0.322, 18.285], [7.044, 9.008, 23.295], [9.761, 0.237, 20.042], [3.262, 2.013, 21.91], [5.79, 9.007, 21.712], [9.624, 3.762, 22.187], [0.496, 0.261, 23.662], [9.161, 6.76, 15.768], [8.512, 9.011, 21.902], [4.573, 0.402, 19.965], [3.602, 6.002, 17.899], [4.374, 7.264, 22.2], [3.979, 7.736, 16.044], [8.191, 7.26, 23.718], [2.936, 3.762, 23.722], [9.3, 7.376, 20.133], [5.748, 3.764, 23.67], [2.896, 3.743, 16.182], [8.189, 3.762, 23.714], [1.786, 9.011, 23.295], [3.186, 7.386, 13.698], [0.494, 7.262, 23.662], [3.209, 10.025, 14.586], [4.434, 3.576, 20.015], [6.168, 2.382, 19.577], [7.638, 2.158, 18.097], [0.7, 1.8, 19.67], [0.538, 5.506, 21.706], [8.349, 5.587, 18.235], [1.788, 5.51, 23.294], [7.043, 5.512, 23.295], [9.948, 3.462, 19.968], [5.404, 3.296, 17.688], [4.356, 8.745, 18.517], [9.625, 0.263, 22.189], [3.259, 9.014, 21.909], [2.935, 0.262, 23.724], [3.26, 5.513, 21.908], [0.534, 2.01, 21.708], [8.191, 0.26, 23.717], [4.376, 0.263, 22.201], [10.46, 4.091, 16.943], [5.47, 7.289, 17.269], [1.098, 2.422, 16.474], [5.942, 9.3, 19.626], [4.376, 3.764, 22.198], [3.855, 6.407, 11.214], [2.198, 7.236, 16.849], [6.136, 7.164, 19.436], [0.536, 9.007, 21.707], [8.508, 2.011, 21.901], [1.788, 2.011, 23.294], [2.934, 7.262, 23.723], [3.614, 4.076, 18.232], [10.378, 9.104, 11.759], [9.598, 5.001, 15.106], [2.231, 9.338, 17.092], [9.351, 8.701, 15.743], [4.643, 8.639, 14.112], [6.341, 8.305, 15.583], [5.235, 0.424, 17.056], [1.215, 5.822, 12.252], [2.904, 6.067, 12.641], [2.88, 1.278, 16.673], [6.338, 3.945, 16.217], [8.09, 3.907, 16.075], [2.023, 2.839, 18.552], [4.382, 1.467, 15.194], [5.731, 0.046, 14.575], [7.285, 3.947, 19.954], [8.156, 0.048, 16.223], [1.349, 7.386, 18.643], [9.54, 5.725, 10.852], [6.26, 0.81, 9.867], [1.455, 5.868, 15.505], [1.728, 9.945, 15.491], [6.489, 10.016, 16.146], [0.872, 3.564, 14.657]]}, "run_times": ["melt and quench of 2 cells with the learned potential PET-MAD, 64 runs (168 atoms): 2,109 to 6,136 s each on 4 vCPUs (AMD EPYC, Intel Xeon).", "r²SCAN relaxation, 128 runs (168 atoms): 109 to 1,569 s each on 16 vCPUs (AMD EPYC, Intel Xeon).", "HSE06 single point, 4 runs (168 atoms): 424 to 1,477 s each on 16 vCPUs (AMD EPYC, Intel Xeon)."]}